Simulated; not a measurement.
{"formula": "AlAsS3", "space_group": "C2/m", "property": "band gap", "method": {"name": "HSE06, without phonons or spin–orbit coupling, but for the values that name the coupling", "program": "dft", "known_error": "In our tests on 150 semiconductors to which it gave 1 to 4 eV, HSE06 missed the measured gap by 0.3 eV on average, and was up to about 1 eV too narrow in ionic ones."}, "notes": ["Coordinates of k are in the reciprocal axes of the conventional cell."], "caution": "The crystal's structure or ground state is in some doubt; see the notes after the results.", "structure": {"cell": {"a": 16.665, "b": 3.334, "c": 9.587, "beta": 119.71}, "sites": [["Al", "4i", 0.163, 0, 0.4068], ["As", "4i", 0.4462, 0, 0.2513], ["S", "4i", 0.136, 0, 0.922], ["S", "4i", 0.2969, 0, 0.3947], ["S", "4i", 0.4272, 0, 0.7863]], "relaxed_in": "r²SCAN+rVV10", "starting_structure": "a calculated one from the Alexandria database"}, "values": {"band_gap_eV": 2.24, "gap_type": "direct", "valence_top_at": "zone-boundary point k = (1, 0, −0.5)", "conduction_bottom_at": "zone-boundary point k = (1, 0, −0.5)", "least_direct_gap_eV": 2.24, "band_gap_with_spin_orbit_eV": 2.24}, "ground_state": {"method": "r²SCAN+rVV10", "program": "dft", "energy_above_hull_meV_per_atom": 91, "band_gap_eV": 1.63, "magnetic_order": "none"}, "notes_on_the_results": {"notes": ["Spin–orbit coupling doesn't change the gap in r²SCAN on this structure, and so is taken not to change HSE06's.", "The remaining notes are on the crystal's structure and ground state.", "The crystal's relaxation moved far from the starting structure.", "Another structure of this formula, one from Alexandria in space group C2/m too but with its atoms arranged differently, lies 41 meV per atom below the crystal."]}, "run_times": {"this_property": ["HSE06 single point with band energies (10 atoms, 48 k-points, bands at 4 k-points): 14 s on 16 vCPUs (AMD EPYC).", "r²SCAN single point, 2 runs (10 atoms): 6 s (40 k-points) and 15 s (192 k-points) on 4 vCPUs (AMD EPYC).", "r²SCAN single point with band energies, 2 runs (10 atoms, 40 k-points): 8 s (bands at 20 k-points) and 14 s (bands at 88 k-points) on 4 vCPUs (AMD EPYC).", "r²SCAN+SOC single point with band energies (10 atoms, 40 k-points, with a search for the band edges over many further k-points): 11 s on 16 vCPUs (AMD EPYC).", "Together these used 9.5 vCPU-minutes.", "Of these, the runs added for a study of the band edges with spin–orbit coupling (methods run: r²SCAN, r²SCAN+SOC) used 5.8 vCPU-minutes.", "A calculation may also rest on runs that weren't added for it."]}}